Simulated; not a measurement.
{"formula": "Ru7IrO16", "space_group": "Immm", "property": "dilute substitutional solute", "of": {"solute": "Ti"}, "method": {"name": "r²SCAN supercell, relaxed in a fixed cell and corrected for its strain", "program": "dft", "known_error": "In pure non-magnetic metals, plain r²SCAN missed 22 measured heats of solution by 0.13 eV on average and up to 0.5, 32 changes of volume by 0.6 Å³ and up to 3.8, with transition metals' the worst, and 18 bindings with a vacancy by 0.07 eV and up to 0.2, and all three heats at saturation were 0.3 to 0.7 eV too high; no compound was checked; no magnet was checked in this functional."}, "notes": ["Those differ slightly, which adds to the error of any difference between the runs, and can by itself fail a check.", "No site between the atoms was calculated. Each relaxation kept its starting symmetry, so a lower form with less would have been missed. Zero-point motion and the entropy of vibrations are left out.", "An element's sites are numbered in the order in which the structure lists them.", "The values leave out spin–orbit coupling.", "The remaining notes are on the crystal's structure and ground state.", "Without a U, r²SCAN can turn an insulating oxide or halide with moments into a metal.", "The magnetic orders were compared without spin–orbit coupling, which is strong on Ru, and can change which is lowest.", "r²SCAN can give a metal moments that are too large, or that the real one lacks, and can choose the wrong order."], "values": {"heat_of_solution_from_its_element_eV": null, "heat_of_solution_at_saturation_eV": null, "change_of_volume_Å3_per_solute_atom": null}, "structure": {"cell": {"a": 6.351, "b": 6.353, "c": 12.48}, "sites": [["Ru", "2a", 0, 0, 0], ["Ru", "4i", 0, 0, 0.2495], ["Ru", "4j", 0.5, 0, 0.1246], ["Ru", "4j", 0.5, 0, 0.3746], ["Ir", "2c", 0.5, 0.5, 0], ["O", "4e", 0.3042, 0, 0], ["O", "4f", 0.1944, 0.5, 0], ["O", "8l", 0, 0.1956, 0.1251], ["O", "8l", 0, 0.1943, 0.3746], ["O", "8m", 0.3055, 0, 0.2497]], "relaxed_in": "r²SCAN", "starting_structure": "an ordered model of a disordered alloy, made by putting other elements into a structure from the Materials Project or the Crystallography Open Database and relaxing it with the learned potential PET-OMat"}, "ground_state": {"method": "r²SCAN", "program": "dft", "energy_above_hull_meV_per_atom": 0, "magnetic_order": "ferrimagnetic"}, "notes_on_the_results": {"notes": ["One atom of Ti took the place of one of Ru or Ir or O in a ferrimagnetic supercell of 96 atoms that repeats every 9.0 Å, and the atoms were relaxed in the fixed cell. Each of nine unlike sites was calculated.", "With the Ti on O5, which might be the cheapest site, the cell gave no energy. The calculation didn't finish. So the numbers below are only as calculated, and none counts as a value.", "Its heat of solution on Ru3 is −7.30 eV, counted from ω-Ti (space group P6/mmm, lower in r²SCAN than its usual form), so dissolving it gives off heat. That is for the growth of the host that favours the solute most, with a chemical potential, counted from the element at 0 K, of −1.38 eV for Ru, in equilibrium with O₂ gas at 1000 K and 1 bar and solid Ru₂IrO₆ from our own calculations. It would be −7.23 eV on Ru1, −7.22 eV on Ir, −7.18 eV on Ru2, −7.18 eV on Ru4, −1.08 eV on O4, −0.96 eV on O3, 3.86 eV on O1 and 4.11 eV on O2, in the growth that favours each. So those differences aren't site preferences. In a growth in which the host is poorest in Ru, the Ti prefers the site of Ru3 to that of Ir by 0.08 eV. In a growth in which the host is poorest in Ir, the Ti prefers the site of Ru3 to that of Ir by 0.08 eV. In a growth in which the host is poorest in O, the Ti prefers the site of Ru3 to that of Ir by 0.08 eV. At saturation the heat on Ru3 is 0.48 eV, with chemical potentials, counted from the elements at 0 K, of −7.05 eV for Ti and −0.65 eV for Ru, in equilibrium with solid Ru₂IrO₆ from our own calculations and solid TiO₂ from the Materials Project. That heat depends on how stable solid Ru₂IrO₆ really is, for which only a predicted structure was used. The higher that is, the less dissolves.", "Relaxing moves the nearest atoms: 6 O by 0.01 Å inwards on average. By the cell's stress and the host's bulk modulus, each atom of Ti would swell the crystal by 0.3 Å³, or 3% of a mean atom's volume. The Ti has next to no moment. It changes the crystal's net moment by −1.61 μB. The supercell loses most of its net moment, so a lone defect's effect on the moment may be very different."]}, "run_times": {"this_property": ["Choice of a supercell: 2 s on 16 vCPUs (AMD EPYC).", "r²SCAN single point (24 atoms, 600 k-points, spin-polarised): 73 s on 4 vCPUs (AMD EPYC 9R05).", "r²SCAN single point, 22 runs (spin-polarised): from 48 s (24 atoms, 600 k-points) to 6.9 min (96 atoms, 150 k-points) on 16 vCPUs (AMD EPYC), summing to 62 min.", "r²SCAN single point, 2 runs (96 atoms, 150 k-points, spin-polarised): 8.3 to 12 min each on 32 vCPUs (AMD EPYC).", "r²SCAN relaxation in a fixed cell, 17 runs (96 atoms, 3×3×3 k-mesh, spin-polarised): from 2.0 min (4 steps) to 31 min (32 steps) on 16 vCPUs (AMD EPYC), summing to 97 min.", "r²SCAN single point, 5 runs (96 atoms, 150 k-points, spin-polarised): 73 min to 2.5 h each on 16 vCPUs (AMD EPYC), summing to 9.5 h.", "r²SCAN relaxation in a fixed cell (96 atoms, 3×3×3 k-mesh, spin-polarised, 33 steps): 3.8 h on 16 vCPUs (AMD EPYC).", "r²SCAN relaxation in a fixed cell, with its SCF unconverged (96 atoms, 3×3×3 k-mesh, spin-polarised, 12 steps): 1.9 h on 16 vCPUs (AMD EPYC).", "r²SCAN relaxation in a fixed cell, unfinished (96 atoms, 3×3×3 k-mesh, spin-polarised): 5.0 h on 32 vCPUs (AMD EPYC).", "Together these used 457 vCPU-hours.", "Its runs, timed or not, include those on the perfect crystal, but not any shared ones behind its elements' energies and its competing phases."]}}